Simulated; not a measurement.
{"reaction": "Pt(C5Me5)Me3 → PtMe3 + C5Me5", "what": "Loss of C5Me5 from trimethyl(pentamethylcyclopentadienyl)platinum as a radical, in the gas", "ligands": {"C5Me5": "pentamethylcyclopentadienyl", "Me": "methyl"}, "about": "Each species is calculated as one uncharged molecule in vacuum, in its lowest form found, whatever its form in a real solid, liquid or vapour. Molecules are chosen to fill series, and some have never been made.", "series": ["Loss of X from PtMe3X as a radical, in the gas"], "method": {"program": "The DFT code, in Gaussian basis sets, with all electrons and scalar relativity (X2C).", "structures": "Shapes, conformers and spins were searched with the learned potential OrbMol-v2. The lowest few of each spin were then relaxed in PBE0-D3(BJ), which also gave the harmonic vibrations. That used x2c-TZVPPall on C and H, and the energies' basis on other atoms.", "energies": "Single points on those structures, each with a search for lower electronic states, in x2c-TZVPPall (quadruple zeta from K on) with added diffuse functions, and with no counterpoise correction. Open shells are unrestricted, and so is a singlet where that lowers it. Each species has the spin that is lowest in ωB97M-V, which is the main method. ωB97M(2) is a double hybrid. Its second-order term can fail badly for a partly filled d shell, above all in the first row.", "CCSD(T)": "On restricted Hartree–Fock orbitals, in x2c-TZVPPall, plus MP2's change on going to x2c-QZVPPall with added diffuse functions. Hf to Hg instead have cc-pwCVTZ-PP and cc-pwCVQZ-PP, with core potentials. The valence is correlated, with any shells just under it, and the rest is frozen. It isn't extrapolated to a complete basis.", "thermal_terms": "An ideal gas at 1 bar, of rigid rotors with PBE0-D3(BJ)'s unscaled harmonic vibrations. The entropy of modes under about 100 cm⁻¹ is damped by Grimme's formula. Only one conformer counts, so entropies and free energies of floppy molecules are rough. All the methods share these terms, and the spin–orbit shift.", "charges_and_bond_orders": "Intrinsic charges and spin populations come from the DFT code's own form of intrinsic atomic orbitals, and bond orders are Wiberg–Mayer indices in similar orbitals.", "spin_orbit_coupling": "Its shift is that of self-consistent two-component PBE0, in a triple-zeta basis with spin–orbit core potentials on heavy atoms. A light degenerate radical has its first-order lowering instead, and a free F, Cl or Br atom has its hydride's shift plus that lowering (an atom's from the DFT code's built-in PBE atom)."}, "check_against_measurements": "This reaction counts as unchecked, as the check had too few cases like it. On 30 measured transition metals' bond enthalpies (nearly all to F, Cl or methyl, and none of them to Zr or Hf), ωB97M-V is off by a mean of 18 kJ/mol (4.8%), and passes the marks that were set beforehand.", "check_of_the_search": "Of 139 random reactions that were searched again, with 2.5 times the effort and other random starts, 0 of 263 species and 2 of 32 saddles came out over 4 kJ/mol lower. The largest fall in a barrier was 41 kJ/mol (13%). The reaction enthalpies moved by a mean of 0.1 kJ/mol (0.04%). That leaves out 1 whose repeat hadn't ended.", "doubts": ["Some of these results are doubtful; see the notes after them."], "products_less_reactants": {"enthalpy_at_298_K_kJ_per_mol": {"ωB97M-V": 314.5, "PBE0-D3(BJ)": 297.5, "r²SCAN-D4": 278.0, "ωB97M(2)": 356.0, "CCSD(T)": 334.6}, "agreement": "The 5 values agree on its sign. They span 78 kJ/mol, or 25% of ωB97M-V's.", "its_parts_kJ_per_mol": {"ωB97M-V electronic energy": 335.9, "spin–orbit shift": -2.5, "PBE0-D3(BJ) zero-point energy": -22.6, "heating to 298 K": 3.8}, "PBE0-D3(BJ)_entropy_at_298_K_J_per_mol_K": 215, "ωB97M-V_Gibbs_energy_at_1_bar_kJ_per_mol": {"298 K": 251, "500 K": 207, "700 K": 164}, "D3(BJ)_dispersion's_part_of_PBE0's_value_kJ_per_mol": 39.6}, "the_broken_bond_in_PBE0-D3(BJ)": {"ligand": "C5Me5", "binds": "by 5 of its 5 possible donor atoms", "distances_Å": {"Pt–C": [2.281, 2.287, 2.289, 2.294, 2.294]}, "sum_of_those_bonds'_orders": 0.86, "ligand's_intrinsic_charge_e": -0.32, "ligand's_Bader_charge_e": -0.09, "electronic_energy_to_part_the_unrelaxed_fragments_kJ_per_mol": 463, "their_relaxation_afterwards_kJ_per_mol": {"the rest": -124, "the ligand": -20}}, "ceilings_on_the_rate": {"method": "A rough ceiling, as no path was searched: the equilibrium constant, times the rate at which the two products would rejoin if every collision of hard spheres 5 Å across did so, and at most kT/h. A barrier to rejoining, a change of spin or the need to line up makes the real rate lower, perhaps by powers of ten. It's the forward rate alone, in the high-pressure limit, so a small molecule at a reactor's pressure can be far slower, and a surface far faster. The rates aren't checked against measurements, and an error of 10 kJ/mol changes one 8-fold at 300 °C. The methods share their entropies, whose error can be tenfold too, and isn't in the spread.", "200 °C": {"log10_of_the_rate_per_s": {"ωB97M-V": -13.9, "PBE0-D3(BJ)": -12.0, "r²SCAN-D4": -9.9, "ωB97M(2)": -18.5, "CCSD(T)": -16.1}, "spread_across_methods_in_powers_of_ten": 8.6, "in_ωB97M-V": {"set_by": "the products' parting", "ΔH_kJ_per_mol": 314, "log10_of_the_prefactor_of_exp(−ΔH/RT)_per_s": 20.8}}, "300 °C": {"log10_of_the_rate_per_s": {"ωB97M-V": -7.9, "PBE0-D3(BJ)": -6.3, "r²SCAN-D4": -4.5, "ωB97M(2)": -11.6, "CCSD(T)": -9.7}, "spread_across_methods_in_powers_of_ten": 7.1, "in_ωB97M-V": {"set_by": "the products' parting", "ΔH_kJ_per_mol": 314, "log10_of_the_prefactor_of_exp(−ΔH/RT)_per_s": 20.7}}, "400 °C": {"log10_of_the_rate_per_s": {"ωB97M-V": -3.7, "PBE0-D3(BJ)": -2.3, "r²SCAN-D4": -0.8, "ωB97M(2)": -6.9, "CCSD(T)": -5.2}, "spread_across_methods_in_powers_of_ten": 6.0, "in_ωB97M-V": {"set_by": "the products' parting", "ΔH_kJ_per_mol": 313, "log10_of_the_prefactor_of_exp(−ΔH/RT)_per_s": 20.6}}}, "species": [{"species": "Pt(C5Me5)Me3", "name": "trimethyl(pentamethylcyclopentadienyl)platinum", "formula": "C13H24Pt", "spin": "singlet", "spins_tried": ["singlet", "triplet", "quintet"], "starts_relaxed": {"by the learned potential": 38, "by DFT, until clearly higher": 5}, "in_PBE0-D3(BJ)": {"bonds_to_the_centre": [{"ligand": "C5Me5", "count": 1, "binds": "by 5 of its 5 possible donor atoms", "distances_Å": {"Pt–C": [2.281, 2.287, 2.289, 2.294, 2.294]}, "sum_of_those_bonds'_orders": 0.86, "ligand's_intrinsic_charge_e": -0.32}, {"ligand": "Me", "count": 3, "distances_Å": {"Pt–C": 2.054}, "bond_order": 0.7, "relaxed_force_constant_N_per_m": 251, "ligand's_intrinsic_charge_e": -0.23}], "angles_degrees": {"C–Pt–C": [85, 86], "C–Pt–C5Me5": [128]}, "centre's_charge_e": {"intrinsic": 1.03, "Bader": 0.53}, "dipole_moment_D": 3.04, "highest_filled_level_eV": -5.77, "orbital_gap_eV": 5.43, "zero_point_energy_kJ_per_mol": 873.1, "entropy_at_298_K_J_per_mol_K": 608, "strongest_harmonic_infrared_bands_[cm⁻¹,km/mol]": [[3028, 178], [3039, 118], [3047, 62], [3113, 82], [3141, 88]], "atoms_Å": "Pt 0.000 0.000 0.000; C 0.633 -2.190 2.481; C -0.268 -1.822 1.356; C -1.445 -0.994 1.470; C -1.933 -0.373 2.731; C -2.076 -0.955 0.200; C -3.346 -0.258 -0.135; C -1.295 -1.735 -0.719; C -1.647 -2.033 -2.134; C -0.194 -2.286 0.015; C 0.833 -3.207 -0.542; H 0.788 -1.347 3.157; H 0.215 -3.011 3.072; H 1.612 -2.508 2.122; H -1.105 0.010 3.330; H -2.474 -1.099 3.346; H -2.607 0.459 2.532; H -4.190 -0.953 -0.104; H -3.556 0.550 0.566; H -3.311 0.174 -1.136; H -0.757 -2.239 -2.729; H -2.303 -2.906 -2.211; H -2.165 -1.193 -2.599; H 0.468 -4.238 -0.540; H 1.753 -3.179 0.041; H 1.085 -2.947 -1.571; C 1.704 0.091 -1.142; H 2.098 1.104 -1.220; H 1.481 -0.272 -2.148; H 2.469 -0.546 -0.692; C -0.585 1.664 -1.054; H -1.415 2.142 -0.530; H 0.220 2.389 -1.165; H -0.917 1.359 -2.049; C 0.953 1.314 1.264; H 0.212 1.782 1.917; H 1.674 0.768 1.878; H 1.484 2.099 0.725"}}, {"species": "PtMe3", "name": "trimethylplatinum", "formula": "C3H9Pt", "spin": "doublet", "⟨S²⟩_in_ωB97M-V": 0.754, "spins_tried": ["doublet", "quartet"], "starts_relaxed": {"by the learned potential": 22, "by DFT, until clearly higher": 2}, "in_PBE0-D3(BJ)": {"bonds_to_the_centre": [{"ligand": "Me", "count": 2, "distances_Å": {"Pt–C": 2.05}, "bond_order": 0.76, "relaxed_force_constant_N_per_m": 204, "ligand's_intrinsic_charge_e": -0.28}, {"ligand": "Me", "count": 1, "distances_Å": {"Pt–C": 1.981}, "bond_order": 0.96, "relaxed_force_constant_N_per_m": 288, "ligand's_intrinsic_charge_e": -0.07}], "angles_degrees": {"C–Pt–C": [97, 144]}, "centre's_charge_e": {"intrinsic": 0.63, "Bader": 0.33}, "centre's_intrinsic_spin_population": 0.42, "dipole_moment_D": 0.16, "highest_filled_level_eV": -5.56, "orbital_gap_eV": 2.95, "zero_point_energy_kJ_per_mol": 279.9, "entropy_at_298_K_J_per_mol_K": 382, "strongest_harmonic_infrared_bands_[cm⁻¹,km/mol]": [[1167, 36], [1263, 22], [3011, 26], [3098, 20], [3144, 26]], "atoms_Å": "Pt 0.000 0.000 0.000; C -1.235 1.230 1.079; H -0.836 1.259 2.099; H -1.284 2.237 0.667; H -2.236 0.786 1.095; C 1.554 1.226 -0.095; H 1.320 2.035 -0.788; H 1.745 1.625 0.903; H 2.421 0.664 -0.447; C 0.259 -0.891 -1.828; H 1.137 -1.541 -1.743; H 0.406 -0.166 -2.627; H -0.624 -1.504 -2.039"}}, {"species": "C5Me5", "name": "pentamethylcyclopentadienyl radical", "formula": "C10H15", "smiles": "C[C]1C(C)=C(C)C(C)=C1C", "spin": "doublet", "⟨S²⟩_in_ωB97M-V": 0.767}], "notes_on_the_results": {"doubts": ["The reaction energy by ωB97M(2) lies 41 kJ/mol outside the range of ωB97M-V, PBE0-D3(BJ) and r²SCAN-D4. Either side may be wrong, as where one determinant describes a species badly."]}, "run_times": ["search over shapes, conformers and spins, with the learned potential OrbMol-v2, 3 runs (13 to 38 atoms): 49 to 693 s each on 4 vCPUs (AMD EPYC).", "PBE0-D3(BJ) relaxations and vibrations, in the DFT code (38 atoms): 1,403 s on 16 vCPUs (Intel Xeon).", "single points in four functionals, with PBE0's charges and bond orders, in the DFT code (38 atoms): 424 s on 16 vCPUs (AMD EPYC).", "PBE0-D3(BJ) relaxations and vibrations, in the DFT code, 2 runs (13 to 25 atoms): 154 to 180 s each on 8 vCPUs (AMD EPYC).", "single points in four functionals, with PBE0's charges and bond orders, in the DFT code, 2 runs (13 to 25 atoms): 92 to 133 s each on 8 vCPUs (AMD EPYC).", "PBE0 single points without and with spin–orbit coupling, in the DFT code (38 atoms): 48 s on 16 vCPUs (AMD EPYC).", "CCSD(T) in a triple-zeta basis, and MP2 in a quadruple-zeta one, in the DFT code, 2 runs (25 to 38 atoms): 71 to 140 s each on one H200.", "PBE0 single points without and with spin–orbit coupling, in the DFT code (13 atoms): 34 s on 4 vCPUs (AMD EPYC).", "CCSD(T) in a triple-zeta basis, and MP2 in a quadruple-zeta one, in the DFT code (13 atoms): 351 s on 16 vCPUs (AMD EPYC).", "PBE0 single points without and with spin–orbit coupling, in the DFT code (25 atoms): 63 s on 8 vCPUs (AMD EPYC).", "PBE0-D3(BJ) single points of the two unrelaxed fragments, in the DFT code (13 atoms): 25 s on 16 vCPUs (AMD EPYC)."]}